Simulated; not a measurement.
{"material": "amorphous Ge₀.₆Hf₀.₄O₂ on GaN", "family": "amorphous insulators on GaN and silicon carbide", "design": {"channel": "GaN", "host": "Ge", "guest": "Hf", "share": 0.4, "nitrogen": 0}, "what": "one cell of amorphous Ge₀.₆Hf₀.₄O₂", "formula": "Hf14Ge21O70", "method": "Quenched from the melt with the learned potential PET-MAD, which also gave the vibrations, and relaxed with its cell in r²SCAN (our DFT code). The gap with vibrations is from one snapshot, so its difference from the gap at rest is noisy. A gap is at Γ. It passes over one filled level for every 20 anions, and up to as many empty ones that are spread over fewer than ten atoms. The optical permittivity is from r²SCAN in VASP.", "check_against_measurements": {"summary": "Barriers for holes were compared with 18 photoemission values from three groups, mostly of simple oxides on GaN. A change of insulator within one group's values was 0.63 eV off, against 1.03 eV for predicting no change, but among the metal oxides alone it was hardly better than predicting no change. Barriers for electrons failed the same check (1.6 eV off, no better than no change), and oxynitrides, the interface's own dipole and the other properties are unchecked.", "properties": {"barrier for holes": {"bar": "missed, with an error in a change of 0.63 eV, where 0.5 was allowed and predicting no change gives 1.03", "least_change_taken_as_resolved": "0.65 eV"}}, "failed": {"barrier for electrons": "an error in a change of 1.63 eV, against a bar of 0.50 and 1.60 for predicting no change"}}, "known_limit": "Against 12 measured cases on GaN and SiC, ten of this method's conduction edges were within about 0.8 eV, as often high as low. MgO's was about 3 eV too low, and that of an oxide of Al and Ti 1.5 eV too high. So a change in the barrier for electrons between insulators was no better than predicting none.", "caveats": ["By our own rule, a cell is partly crystallised if its cations' strongest Bragg peak is over half a perfect crystal's. Glassy ones have 0.15 to 0.4 of it, and some lie between.", "The hybrid's gaps of these glasses can miss those of real films by about 2 eV either way. Silica's is 9.9 eV against a measured 8.9 (Afanas'ev and Stesmans, 2000), and MgO's barriers on GaN are 2.3 eV for holes and 0.1 for electrons, against a measured 1.2 and 2.8 (Supardan and colleagues, 2019)."], "quench_ps": 14.1, "partly_crystallised": false, "density_g_cm3": 5.652, "optical_permittivity_zz": 3.237, "gap_ev": {"r2scan": 3.813, "hse06": 4.969, "dielectric_dependent_pbe0": 6.331, "dielectric_dependent_pbe0_with_vibrations": 6.065}, "cations": {"Ge": {"anions_around": 4.238, "median_bond_angstrom": 1.755}, "Hf": {"anions_around": 5.714, "median_bond_angstrom": 2.073}}, "largest_force_left_ev_angstrom": 0.027, "structure_from_learned_potential": {"lattice_angstrom": [[11.492, 0.0, 0.0], [0.0, 11.492, 0.0], [0.0, 0.0, 11.492]], "sites_fractional": [["O", 0.746, 0.8404, 0.5159], ["Ge", 0.7002, 0.0707, 0.221], ["Hf", 0.4258, 0.9482, 0.6617], ["O", 0.2468, 0.4124, 0.004], ["Ge", 0.0106, 0.8277, 0.6925], ["Ge", 0.4273, 0.3546, 0.3769], ["O", 0.9576, 0.2853, 0.7367], ["O", 0.3165, 0.5659, 0.5848], ["O", 0.5278, 0.7903, 0.7551], ["O", 0.5606, 0.5734, 0.2096], ["O", 0.9758, 0.7543, 0.2985], ["O", 0.3778, 0.9865, 0.8388], ["O", 0.8507, 0.075, 0.2215], ["Hf", 0.5953, 0.433, 0.8663], ["O", 0.5347, 0.4537, 0.4321], ["Hf", 0.2499, 0.0516, 0.2112], ["Ge", 0.8479, 0.622, 0.8151], ["Hf", 0.1325, 0.5366, 0.982], ["Ge", 0.6203, 0.9908, 0.9721], ["Ge", 0.8326, 0.7684, 0.0338], ["O", 0.1944, 0.2726, 0.6238], ["O", 0.1287, 0.6108, 0.4183], ["O", 0.2009, 0.129, 0.3597], ["O", 0.9185, 0.6828, 0.9375], ["O", 0.5253, 0.8614, 0.9713], ["Ge", 0.6623, 0.5529, 0.1007], ["Hf", 0.4426, 0.6487, 0.6645], ["O", 0.3148, 0.197, 0.1106], ["O", 0.6297, 0.1974, 0.189], ["Hf", 0.6557, 0.1615, 0.706], ["O", 0.8744, 0.7633, 0.7121], ["O", 0.9378, 0.5406, 0.722], ["O", 0.5035, 0.0989, 0.9962], ["O", 0.7314, 0.8319, 0.9316], ["O", 0.4814, 0.1435, 0.7284], ["Hf", 0.7337, 0.6782, 0.579], ["O", 0.0134, 0.9699, 0.6387], ["Ge", 0.2194, 0.7478, 0.8034], ["Hf", 0.2703, 0.1725, 0.506], ["O", 0.9483, 0.3073, 0.2295], ["O", 0.2734, 0.1911, 0.8715], ["O", 0.4532, 0.8803, 0.4962], ["O", 0.9145, 0.8717, 0.1014], ["Hf", 0.9568, 0.1876, 0.1136], ["Ge", 0.4198, 0.1528, 0.8671], ["O", 0.7961, 0.0783, 0.5778], ["O", 0.5902, 0.0127, 0.6088], ["O", 0.3405, 0.646, 0.3452], ["O", 0.4922, 0.5224, 0.7635], ["Ge", 0.371, 0.8939, 0.962], ["O", 0.6984, 0.3, 0.8057], ["O", 0.7594, 0.6783, 0.1314], ["O", 0.3052, 0.9472, 0.0813], ["O", 0.4762, 0.2968, 0.9129], ["O", 0.9954, 0.4458, 0.9535], ["Ge", 0.6133, 0.746, 0.8746], ["O", 0.0724, 0.0604, 0.1667], ["Ge", 0.6701, 0.3946, 0.4937], ["Hf", 0.9826, 0.9352, 0.2488], ["O", 0.3199, 0.7853, 0.6914], ["O", 0.9296, 0.5268, 0.3005], ["O", 0.6447, 0.2697, 0.5712], ["Ge", 0.0131, 0.5838, 0.5917], ["O", 0.7748, 0.4923, 0.8794], ["O", 0.6772, 0.0469, 0.8453], ["O", 0.6421, 0.0095, 0.3633], ["O", 0.4259, 0.229, 0.4582], ["O", 0.7548, 0.3553, 0.3729], ["O", 0.9013, 0.6496, 0.5052], ["O", 0.7032, 0.6619, 0.7617], ["Ge", 0.8711, 0.6546, 0.3498], ["Hf", 0.158, 0.7094, 0.2746], ["Ge", 0.6986, 0.9781, 0.5102], ["O", 0.773, 0.4482, 0.1344], ["O", 0.9346, 0.976, 0.4103], ["O", 0.5579, 0.6666, 0.537], ["O", 0.8457, 0.2221, 0.9896], ["O", 0.7215, 0.6554, 0.3806], ["O", 0.5982, 0.6174, 0.9611], ["O", 0.5848, 0.4204, 0.0412], ["O", 0.1422, 0.6335, 0.1272], ["O", 0.1598, 0.8823, 0.2688], ["O", 0.1023, 0.8453, 0.8138], ["Ge", 0.0484, 0.3045, 0.6187], ["Ge", 0.9462, 0.0574, 0.5345], ["Ge", 0.4879, 0.9285, 0.3588], ["Hf", 0.5022, 0.2697, 0.0963], ["O", 0.3088, 0.7607, 0.9287], ["O", 0.0032, 0.1951, 0.5163], ["O", 0.0928, 0.7124, 0.6247], ["O", 0.0505, 0.4433, 0.5491], ["O", 0.2841, 0.4067, 0.4023], ["O", 0.0833, 0.23, 0.0077], ["Ge", 0.2279, 0.2619, 0.9984], ["Ge", 0.2655, 0.5507, 0.4462], ["O", 0.7278, 0.5024, 0.5793], ["O", 0.5291, 0.8069, 0.2823], ["Ge", 0.8432, 0.4086, 0.2611], ["O", 0.4431, 0.353, 0.2299], ["Hf", 0.5318, 0.6518, 0.3515], ["Hf", 0.8779, 0.3453, 0.8769], ["O", 0.6706, 0.9677, 0.1141], ["O", 0.407, 0.029, 0.2892], ["O", 0.2991, 0.0325, 0.5956], ["O", 0.177, 0.6053, 0.8299]]}, "structure_after_r2scan": {"lattice_angstrom": [[11.498, -0.244, 0.113], [-0.244, 11.445, 0.325], [0.113, 0.325, 11.499]], "sites_fractional": [["O", 0.7452, 0.8465, 0.5132], ["Ge", 0.704, 0.0684, 0.2153], ["Hf", 0.4292, 0.9538, 0.6674], ["O", 0.2534, 0.413, 0.998], ["Ge", 0.018, 0.8271, 0.6858], ["Ge", 0.4198, 0.3508, 0.3845], ["O", 0.9456, 0.279, 0.7321], ["O", 0.3158, 0.5668, 0.5801], ["O", 0.5254, 0.7923, 0.755], ["O", 0.5558, 0.5761, 0.2102], ["O", 0.9766, 0.7508, 0.2908], ["O", 0.3774, 0.9816, 0.8459], ["O", 0.8541, 0.0694, 0.2156], ["Hf", 0.5914, 0.4351, 0.8686], ["O", 0.5275, 0.4546, 0.4339], ["Hf", 0.2525, 0.0459, 0.2162], ["Ge", 0.845, 0.6279, 0.8136], ["Hf", 0.1351, 0.5311, 0.9851], ["Ge", 0.6198, 0.9862, 0.9767], ["Ge", 0.8329, 0.7728, 0.0274], ["O", 0.1979, 0.2788, 0.6408], ["O", 0.1269, 0.6101, 0.4168], ["O", 0.2109, 0.1063, 0.3684], ["O", 0.9147, 0.6887, 0.9331], ["O", 0.5239, 0.8541, 0.9744], ["Ge", 0.6559, 0.5523, 0.1004], ["Hf", 0.4374, 0.6499, 0.6646], ["O", 0.315, 0.1945, 0.107], ["O", 0.6425, 0.1971, 0.1774], ["Hf", 0.6626, 0.1655, 0.7099], ["O", 0.8783, 0.7628, 0.7057], ["O", 0.9289, 0.5391, 0.7244], ["O", 0.5041, 0.0897, 0.0008], ["O", 0.7303, 0.8357, 0.9267], ["O", 0.4899, 0.141, 0.7341], ["Hf", 0.7309, 0.6802, 0.5762], ["O", 0.0191, 0.9721, 0.6328], ["Ge", 0.2203, 0.7488, 0.8068], ["Hf", 0.2498, 0.1655, 0.5209], ["O", 0.9412, 0.3088, 0.2245], ["O", 0.2775, 0.184, 0.8722], ["O", 0.4484, 0.8998, 0.5], ["O", 0.9167, 0.8763, 0.092], ["Hf", 0.9595, 0.194, 0.1094], ["Ge", 0.4228, 0.1463, 0.872], ["O", 0.8094, 0.0869, 0.5606], ["O", 0.6011, 0.0151, 0.6156], ["O", 0.34, 0.6487, 0.3399], ["O", 0.4864, 0.5233, 0.7665], ["Ge", 0.3703, 0.8859, 0.9721], ["O", 0.6951, 0.3074, 0.8033], ["O", 0.7544, 0.6798, 0.1273], ["O", 0.3065, 0.9327, 0.0925], ["O", 0.4766, 0.2911, 0.9174], ["O", 0.9941, 0.4453, 0.9526], ["Ge", 0.6124, 0.7474, 0.8717], ["O", 0.0782, 0.0684, 0.1666], ["Ge", 0.6633, 0.3976, 0.4913], ["Hf", 0.9843, 0.9335, 0.2411], ["O", 0.3212, 0.7862, 0.692], ["O", 0.9255, 0.523, 0.3035], ["O", 0.6411, 0.2665, 0.5684], ["Ge", 0.0095, 0.5847, 0.5919], ["O", 0.7705, 0.4958, 0.8853], ["O", 0.6835, 0.0519, 0.852], ["O", 0.645, 0.0173, 0.3638], ["O", 0.4081, 0.2281, 0.4776], ["O", 0.7447, 0.3568, 0.3712], ["O", 0.8988, 0.6475, 0.5033], ["O", 0.6998, 0.6654, 0.7597], ["Ge", 0.8697, 0.6494, 0.3486], ["Hf", 0.1597, 0.7078, 0.2678], ["Ge", 0.703, 0.9856, 0.5103], ["O", 0.7686, 0.453, 0.1326], ["O", 0.9489, 0.976, 0.4033], ["O", 0.5548, 0.6727, 0.5359], ["O", 0.8465, 0.2267, 0.9887], ["O", 0.7208, 0.6587, 0.3791], ["O", 0.5929, 0.6156, 0.9604], ["O", 0.5778, 0.4178, 0.0453], ["O", 0.1418, 0.6267, 0.1272], ["O", 0.1586, 0.8816, 0.2661], ["O", 0.1053, 0.8434, 0.8078], ["Ge", 0.0534, 0.3045, 0.6269], ["Ge", 0.9571, 0.0577, 0.5225], ["Ge", 0.4902, 0.9389, 0.359], ["Hf", 0.5012, 0.2591, 0.1028], ["O", 0.3021, 0.7551, 0.935], ["O", 0.0366, 0.192, 0.5183], ["O", 0.0928, 0.7145, 0.6168], ["O", 0.0517, 0.4464, 0.5567], ["O", 0.2793, 0.4085, 0.3983], ["O", 0.0875, 0.2349, 0.9992], ["Ge", 0.2342, 0.2616, 0.9908], ["Ge", 0.2617, 0.5495, 0.4446], ["O", 0.717, 0.5031, 0.5784], ["O", 0.5298, 0.8149, 0.2931], ["Ge", 0.8381, 0.4075, 0.2565], ["O", 0.4492, 0.3302, 0.2424], ["Hf", 0.5313, 0.6526, 0.3506], ["Hf", 0.8733, 0.353, 0.8696], ["O", 0.6711, 0.9619, 0.1177], ["O", 0.4224, 0.0384, 0.2724], ["O", 0.2941, 0.0333, 0.6169], ["O", 0.1735, 0.6035, 0.8281]]}, "run_times": ["r²SCAN and HSE06 on the channel's crystal in our DFT code (4 atoms): 11 s on 16 vCPUs (Intel Xeon).", "melt, quench and vibrations of the glass with PET-MAD, 6 runs (105 atoms): 1,406 to 3,034 s each on 4 vCPUs (AMD EPYC).", "r²SCAN relaxation of the glass in our DFT code, 6 runs (105 atoms): 197 to 761 s each on 16 vCPUs (Intel Xeon).", "levels of the glass in our DFT code, once with HSE06 and twice with dielectric-dependent PBE0, 6 runs (105 atoms): 681 to 1,047 s each on 16 vCPUs (Intel Xeon).", "melt and quench of the insulator on the channel with PET-MAD, 10 runs (291 atoms): 1,148 to 2,631 s each on 16 vCPUs (AMD EPYC).", "r²SCAN relaxation of the stack in our DFT code, 10 runs (381 atoms): 416 to 1,495 s each on 16 vCPUs (Intel Xeon)."]}